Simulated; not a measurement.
{"formula": "La3Ag2In7", "space_group": "R-3m", "property": "orbital make-up of the electronic states", "method": {"name": "r²SCAN, with Löwdin's projections of the states", "program": "our DFT code", "known_error": "In our tests on 61 crystals, our DFT code and VASP agreed within 0.05 eV on a centre and 1 point on a share nine times in ten, but another choice of orbitals often changes a share by 10 to 60% of itself, and typically moves a centre by 0.1 eV, or by 0.3 for an early metal's d and 0.7 for a metal's p."}, "notes": ["Our DFT code projects the states on free atoms' orbitals, made orthogonal by Löwdin's method, and our own script averages over energy, so counts and shares are approximate.", "A shell's centre is the mean energy of the middle 80% of its filled states, over all its element's atoms, and its marks are the means around their 10% and 90% points. Its count includes its share of the bonds, so a formally empty shell has one too.", "Energies are from the Fermi level, and states are counted down to −12 eV, or −17 for La 5d, In 5s and In 5p. A shell may have gaps between its marks, so its centre is a mean and needn't be a level. Weight in a distant band can pull a mark far out, and the centre too.", "Densities of states are of both spins, and are converged to about 5%, except beside narrow peaks and in dips. Those at the Fermi level are averaged over about 0.1 eV, so beside a steep edge they take in its tail.", "The rest of the states lies in shells that aren't named, such as most elements' outer s, or in no orbital, as between the atoms. Most metals' empty p shells aren't projected on, so their neighbours' counts and shares take in part of that weight.", "The d shell of La is wide enough to take in part of the neighbours' states, so its weight in the filled states and at the Fermi level can be too high.", "The f shell of La is empty in the free atom, so its count is mixed in from other states, and its weight in the filled states and at the Fermi level depends much on the projection.", "These states are calculated without spin–orbit coupling, which would split In 5p."], "structure": {"cell": {"a": 6.106, "c": 28.403}, "sites": [["La", "3a", 0, 0, 0], ["La", "6c", 0, 0, 0.1414], ["Ag", "6c", 0, 0, 0.3363], ["In", "3b", 0, 0, 0.5], ["In", "18h", 0.1621, 0.8379, 0.2531]], "relaxed_in": "r²SCAN", "starting_structure": "a calculated one from the Alexandria database"}, "values": {"filled_shells": {"La 5d": {"electrons_per_atom": 2.2, "centre_eV": -1.69, "lower_mark_eV": -5.6, "upper_mark_eV": -0.2}, "La 4f": {"electrons_per_atom": 0.1, "centre_eV": -1.21, "lower_mark_eV": -4.1, "upper_mark_eV": -0.2}, "Ag 4d": {"electrons_per_atom": 9.7, "centre_eV": -5.3, "lower_mark_eV": -6.0, "upper_mark_eV": -4.5}, "In 5s": {"electrons_per_atom": 1.1, "centre_eV": -5.79, "lower_mark_eV": -8.5, "upper_mark_eV": -2.0}, "In 5p": {"electrons_per_atom": 2.2, "centre_eV": -2.91, "lower_mark_eV": -7.1, "upper_mark_eV": -0.6}}, "states_at_the_fermi_level_per_eV_per_atom": 0.41, "mean_states_per_eV_per_atom_in_ranges_from_the_fermi_level": {"−1.5 to 0 eV": 0.53, "−0.3 to 0 eV": 0.51, "0 to 0.3 eV": 0.3, "0 to 1.5 eV": 0.86}, "shares_at_the_fermi_level_percent": {"La 5d": 54, "In 5p": 31, "La 4f": 4, "In 5s": 4, "Ag 4d": 1, "the rest": 5}, "states_at_the_fermi_level_per_eV_per_atom_of_its_element": {"La 5d": 0.89, "La 4f": 0.071, "Ag 4d": 0.032, "In 5s": 0.029, "In 5p": 0.21}}, "ground_state": {"method": "r²SCAN", "program": "our DFT code", "energy_above_hull_meV_per_atom": 32, "magnetic_order": "none"}, "notes_on_the_results": {"notes": ["Within 1.5 eV of the Fermi level the density of states, per eV and atom and averaged over about 0.1 eV, is highest (3.94) at the upper end of that range. Within 1.5 eV of the Fermi level it is lowest (0.28) at +0.25 eV."]}, "run_times": {"this_property": ["Our DFT code, r²SCAN single point with density of states (12 atoms, 7×7×7 k-mesh, 13×13×13 k-mesh for the density of states): 49 s on 16 vCPUs (Intel Xeon)."]}}